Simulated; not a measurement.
{"formula": "MoSeS", "space_group": "P6_3mc", "property": "point defect", "of": {"defect": "N on Se's site"}, "method": {"name": "r²SCAN+rVV10 supercell at one k-point, searched from several starting structures in PBEsol, corrected for its size, and set against HSE06's band edges", "program": "VASP 6.6.1, with our DFT code for the band edges and the permittivity, and pydefect 0.10.1 for the correction", "known_error": "Twenty-four acceptors' levels were 0.26 eV from measured ones on average, and mostly too deep; formation energies were 0.5 eV off for Schottky and Frenkel pairs, nearly all in halides, and a like calculation of neutral oxygen vacancies was 0.8 eV off."}, "notes": ["Charges from +1 to −1 were calculated, in a supercell of 54 atoms whose images lie 9.7 Å apart. There, at one mean-value k-point, away from Γ, VASP relaxed six defect structures with PBEsol, and then, with r²SCAN+rVV10, the best at each charge that the defect held. A relaxation stops, often at its first step in the second functional, once it is predicted to gain under 4 meV more in the first or 8 meV in the second, and that gain is counted. One that runs out of steps may have up to 50 meV left. The size correction (after Kumagai and Oba) uses a static permittivity of 6.4 to 15.8 by axis.", "N₂ is taken as no richer than at 1000 K and 1 bar, and all else is at 0 K."], "caution": "Some of these results are doubtful; see the notes after them.", "values": {"host_band_gap_eV": 1.36, "stable_charges": [0, -1], "transition_levels": [{"charges": "0/-1", "above_valence_band_eV": 0.26, "below_conduction_band_eV": 1.11, "kind": "probably a shallow acceptor"}], "formation_energy_with_fermi_level_at_valence_band_top_eV": {"0": 1.48, "-1": 1.73}, "formation_energy_with_fermi_level_in_mid_gap_eV": 1.05, "growth_for_these_energies": {"favours_the_defect": "most", "chemical_potentials_from_elements_at_0_K_eV": {"N": -1.03, "Se": -1.02}, "in_equilibrium_with": ["the phases into which the crystal would decompose, in its place", "N₂ gas at 1000 K and 1 bar", "solid MoS₂ from the Materials Project", "solid Mo₅N₆ (structure by analogy)"]}, "unpaired_electrons": {"0": 1, "-1": 0}}, "structure": {"cell": {"a": 3.238, "c": 12.733}, "sites": [["Mo", "2b", "1/3", "2/3", 0], ["Se", "2b", "1/3", "2/3", 0.367], ["S", "2b", "1/3", "2/3", 0.6195]], "relaxed_in": "r²SCAN+rVV10", "starting_structure": "a calculated one from the Open Quantum Materials Database"}, "ground_state": {"method": "r²SCAN+rVV10", "program": "our DFT code", "energy_above_hull_meV_per_atom": 6, "magnetic_order": "none"}, "notes_on_the_results": {"notes": ["Aligned by the mean electrostatic potential, HSE06's valence-band top lies 0.24 eV below r²SCAN+rVV10's, and its conduction-band bottom 0.19 eV above r²SCAN+rVV10's, whose gap is 0.93 eV with the supercell's settings. Unless it is said below, a deep level stays put while those edges move, so its depth changes by that edge's shift.", "At a charge of 0 the hole has a wide orbital made of the band's own states, so that hole's energy is counted from the valence-band top, and moves with it from r²SCAN to HSE06.", "At a charge of −1, it has 3 Mo at 2.01 Å, where Se had 3 Mo at 2.52 Å, and lies 0.7 Å off the site. At a charge of 0, with one unpaired electron and 61% of the atoms' spin on three Mo and one N, it has 3 Mo at 2.00 Å, where Se had 3 Mo at 2.52 Å, and lies 0.7 Å off the site.", "These energies put the crystal 6 meV per atom above its competing phases of other formulas, which is within the functional's error, so it is taken as level with them, which narrows the chemical potentials' range or fixes them.", "The following capture's numbers are only for information, and aren't settled, since a carrier has a wide orbital, which so small a cell confines. At a charge of 0 the defect can capture an electron from the conduction-band bottom, which frees 1.11 eV. The atoms then move, by 0.5 amu^½ Å in mass-weighted distance, and give 0.03 eV to phonons, so the emission peaks at 1.08 eV. They relax too little within the cell for the phonons' energy to be told from noise, but by a classical estimate the band is 0.09 eV wide at half its height at 300 K. As it came, that energy is 52 meV, for a Huang–Rhys factor of 0.6, which is only for information. The two states' parabolas cross 10.0 eV up, which is the classical barrier to capture without light. Any error in HSE06's gap passes into these energies.", "These further numbers aren't settled. At a charge of 0 the search for a trapped hole found one that is bound by 0.42 eV, but only 14% of it lies on its leading atom. The distortion that traps the hole costs 0.07 eV, so that its light would peak at 0.87 eV.", "The level (0/−1) is probably shallow, since nearly all of its depth is the correction for the cell's size. Only the nearest neighbours are listed, so longer bonds may be left out.", "The remaining notes are on the crystal's structure and ground state.", "At its size, the gap in r²SCAN+rVV10 is typically 20 to 40% too narrow, by our tests, and can be under half the real one."]}, "run_times": {"this_property": ["Our DFT code, r²SCAN single point, 2 runs (6 atoms): 5 s (98 k-points) and 7 s (432 k-points) on 4 vCPUs (AMD EPYC).", "Our DFT code, r²SCAN single point with band energies, 4 runs (6 atoms): from 6 s (243 k-points, bands at 4 k-points) to 13 s (300 k-points, bands at 124 k-points) on 4 vCPUs (AMD EPYC), summing to 35 s.", "Our DFT code, HSE06 single point with band energies (6 atoms, 243 k-points, bands at 1 k-point): 30 s on 16 vCPUs (AMD EPYC).", "Our DFT code, HSE06 single point (6 atoms, 243 k-points): 23 s on 16 vCPUs (AMD EPYC).", "Our DFT code, r²SCAN DFPT Γ-point phonons, permittivity and Born charges with their ground state (6 atoms, 243 k-points, further k-points of its own for the field's response): 23 s on 16 vCPUs (AMD EPYC).", "pydefect, finite-size charge corrections, 12 runs: 2 to 3 s each on 4 vCPUs (AMD EPYC), summing to 30 s.", "Its runs, timed or not, include those on the perfect crystal, and any on an element, but not those behind its hull of competing phases."]}}